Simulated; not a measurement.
{"property": "adsorption energy", "adsorbate": "Si(OEt)4", "adsorbate_name": "tetraethoxysilane", "adsorbate_formula": "C8H20O4Si", "surface": "TiN(111), with a full layer of O in the places of the next N", "series": ["Adsorption of the compounds SiX4 on TiN(111), with a full layer of O in the places of the next N, changing the ligands", "Adsorption of Si(OEt)4 on TiN(111), changing how the surface is ended"], "definition": "The energy of the slab with one adsorbate, less those of the relaxed clean slab and the free adsorbate, so that a negative one means binding. It has no zero-point, thermal or spin–orbit term.", "method": "Plane-wave PAW DFT, with a dipole correction and Gaussian smearing of 0.2 eV, extrapolated to none. r²SCAN+rVV10 relaxed the slabs at a cutoff of 570 eV with a shifted 2×2 mesh, and their energies are single points with a shifted 3×3 mesh. rev-vdW-DF2 and vdW-DF2 each relaxed the lowest structure and its references again, with no search of its own (so a looser form may be lower in it) and with the slab scaled to its own lattice, at 510 eV (570 for vdW-DF2). The free adsorbate is in a box, at Γ with 0.01 eV of smearing, relaxed from a conformer that the learned potential OrbMol chose. The DFT code's cutoffs are the middle of a smooth edge, and its single points have its search for lower electronic states. The slab's runs have no spin.", "slab": "The slab was cut from the bulk crystal, with 7 atomic layers, of which 4 are Ti. The lowest 3 are held at the bulk's places. A held layer of O covers its back. Its pattern was then repeated in a wider cell. Its cell has 76 Ti, 57 N and 38 O, and one adsorbate on one side, which is 0.68 per nm².", "search": "The learned potential PET-MAD with D3 and another learned potential proposed poses from 240 starts and 48 further moves. DFT took a few steps in 10 trials, and went on to relax 3. The search was for the whole molecule, and didn't look for its reactions, whose products may lie much lower. Starts were put in contact, so a barrier may lie between the gas and a structure here.", "known_errors": "This sort of face wasn't checked against measurements. On others r²SCAN+rVV10 mostly bound small adsorbates too strongly, with mean errors of 23% for atoms, radicals and CO on bare metals, 31% for other molecules there and 41% on bare conducting compounds. Against the RPA on its own structures, on Cu, Ru, Mo and TiN, r²SCAN+rVV10 bound molecules more strongly by 0.42 eV on average (44%, in 38 cases), and atoms and radicals by 0.45 eV (12%, in 17). rev-vdW-DF2 did so by 21% and 13%. In 70 random cases, two searches that were at least as thorough as this one differed by over 0.05 eV in five (by up to 1.2 eV, or about 50%), and in a sixth only one of them found a minimum with the molecule whole. So a lower structure is missed in a few per cent or more. In 25 cases, 1.3 to 2 times the area moved the energy by 0.02 eV on average (1%), and 0.19 at most. On ten metallic faces two more held layers moved CO's and O's energies by 0.06 eV on average (2%), and by 0.13 at most.", "notes": ["The full, ordered layer is an idealised ending."], "adsorption_energy_eV": {"r²SCAN+rVV10": -1.78, "rev-vdW-DF2": -1.54, "vdW-DF2": -2.14}, "agreement": "The 3 functionals agree on the sign. They span 0.60 eV, or 34% of r²SCAN+rVV10's value.", "in_r²SCAN+rVV10": {"geometry": {"about": "A bond here is a distance within 0.4 Å of the sum of two covalent radii, or 0.3 Å with H.", "binding": "2 of its O are each bonded to 1 Ti of the surface. Within the slab 3 Ti–N bonds opened.", "bonds_to_the_surface": {"adsorbate O (which had bonds to 1 C and 1 Si) to surface Ti (which had 3 N and 3 O among its neighbours)": {"ang": [2.12, 2.19], "bond_index_ICOBI": [0.33, 0.28]}}, "height_of_its_lowest_O_over_the_outermost_O_ang": 2.52, "its_most_changed_bonds_free_and_adsorbed_ang": {"C–O": [[1.427, 1.472], [1.427, 1.467], [1.427, 1.454], [1.427, 1.443]], "Si–O": [[1.625, 1.659], [1.625, 1.594], [1.625, 1.655], [1.625, 1.598]], "C–C": [[1.514, 1.504], [1.514, 1.505], [1.514, 1.507], [1.514, 1.515]]}, "largest_move_in_the_slab_but_for_H_ang": {"Ti": 1.7}, "shortest_distance_to_its_periodic_images_ang": 4.6}, "parts_of_the_energy_eV": {"straining_the_slab": 1.65, "straining_the_adsorbate": 0.55, "between_its_periodic_images_without_the_slab": -0.01, "joining_the_two_in_those_shapes": -3.97}, "rVV10's_term_within_the_whole_eV": -0.71, "bader_charges_e": {"net_on_the_adsorbate's_atoms": 0.18, "at_its_closest_bonds_before_and_after": {"adsorbate O (which had bonds to 1 C and 1 Si)": [-1.42, -1.41], "surface Ti (which had 3 N and 3 O among its neighbours)": [2.09, 2.25]}}, "dipole_of_the_free_adsorbate_debye": 0.01, "work_function_clean_and_covered_eV": [5.63, 3.71], "d_band_centre_of_the_clean_site_from_the_fermi_level_eV": {"Ti": 0.69}, "other_relaxed_structures": [{"binding": "2 of its O are each bonded to 1 Ti of the surface. Within the slab 3 Ti–N bonds opened.", "closest_bonds": ["adsorbate O (which had bonds to 1 C and 1 Si) to surface Ti (which had 3 N and 3 O among its neighbours), 2.17 Å", "adsorbate O (which had bonds to 1 C and 1 Si) to surface Ti (which had 3 N and 3 O among its neighbours), 2.17 Å"], "energy_from_the_same_zero_eV": -1.73}], "structure": {"about": "In Å, from the slab's nearest atom, with z along the outward normal.", "cell_ang": [[13.02, 0.0, 0.0], [-6.51, 11.276, 0.0], [0.0, 0.0, 33.0]], "adsorbate": ["Si -0.15 -0.39 2.95", "C -1.41 -3.56 2.36", "C -2.02 -2.32 2.98", "O -1.03 -1.51 3.66", "H -0.89 -4.15 3.12", "H -0.71 -3.30 1.57", "H -2.20 -4.16 1.91", "H -2.76 -2.58 3.74", "H -2.53 -1.72 2.21", "C 1.73 2.13 2.59", "C 1.46 1.61 3.99", "O 0.54 0.51 4.07", "H 2.40 2.99 2.65", "H 2.22 1.40 1.95", "H 0.82 2.48 2.10", "H 2.39 1.28 4.46", "H 1.04 2.40 4.61", "C 2.22 -2.87 2.41", "C 2.26 -1.41 2.05", "O 0.91 -0.89 1.78", "H 1.66 -3.04 3.34", "H 1.77 -3.45 1.61", "H 3.24 -3.22 2.56", "H 2.68 -0.80 2.86", "H 2.83 -1.23 1.15", "C -2.07 2.61 2.23", "C -2.30 1.14 2.04", "O -1.03 0.43 1.80", "H -1.58 3.05 1.36", "H -3.03 3.10 2.34", "H -1.47 2.81 3.12", "H -2.74 0.68 2.92", "H -2.92 0.92 1.18"], "nearest_atoms_of_the_slab": ["Ti 0.00 0.00 0.00", "O -3.41 -0.36 -0.74", "O 2.05 -2.73 -0.76", "O -1.36 4.37 -0.77", "O 4.45 -0.96 -0.76", "O 1.70 0.23 -0.63", "O -0.99 1.38 -0.68", "O -0.33 -4.52 -0.77", "O -3.76 2.59 -0.77", "O -0.68 -1.54 -0.63", "O -3.08 -3.33 -0.76", "Ti 2.70 -1.15 -1.80", "O 1.37 3.19 -0.75", "Ti -2.70 1.18 -1.80", "O 2.41 -5.71 -0.77", "O 4.11 2.01 -0.77", "Ti -0.32 2.96 -1.79", "O -2.74 -6.29 -0.76", "Ti -3.06 4.16 -1.67", "Ti 0.36 -2.91 -1.79", "Ti 3.07 -4.10 -1.67", "Ti -2.04 -4.69 -1.66", "O 4.79 -3.93 -0.76", "Ti 2.36 1.80 -1.78", "O -6.17 0.81 -0.77", "Ti -5.09 -0.55 -1.67", "N -1.77 -0.18 -2.99", "N 1.06 -1.40 -2.99", "N 0.72 1.67 -2.99"]}}, "as_the_other_functionals_relaxed_it": {"rev-vdW-DF2": {"lattice_longer_by_percent": 0.1, "bond_from_its_O_to_Ti_ang": 2.14}, "vdW-DF2": {"lattice_longer_by_percent": 2.5, "bond_from_its_O_to_Ti_ang": 2.19}}, "orbital_levels_from_the_vacuum_eV": {"about": "An empty level within 1.2 eV of the vacuum is left out.", "r²SCAN+rVV10": {"free_adsorbate": {"highest_filled": -6.66}}}, "runs_below": "They are those on the slab with its adsorbate, and any that ran out of memory. The references' had like inputs, and are left out with their warnings. The first steps were stopped after six on purpose, which the DFT code can call a failure.", "run_times": ["run in the DFT code that needed more memory, 9 runs: 47 to 1,159 s each on 8 vCPUs (AMD EPYC, Intel Xeon).", "relaxations with a learned potential, and not DFT (204 atoms): 52 s on one shared H100.", "search for poses with the learned potential PET-MAD-S 1.6.0 and D3 (204 atoms): 2,790 s on 16 vCPUs (AMD EPYC).", "r²SCAN+rVV10 first steps from several poses in the DFT code, 3 runs (204 atoms): 825 to 2,685 s each on 16 vCPUs (AMD EPYC, Intel Xeon).", "r²SCAN+rVV10 relaxation, 3 runs (204 atoms): 301 to 3,278 s each on 16 vCPUs (AMD EPYC, Intel Xeon).", "r²SCAN+rVV10 single point, 3 runs (204 atoms): 569 to 1,796 s each on 32 vCPUs (Intel Xeon).", "rev-vdW-DF2 relaxation (204 atoms): 646 s on 16 vCPUs (AMD EPYC).", "rev-vdW-DF2 single point (204 atoms): 124 s on 32 vCPUs (AMD EPYC).", "vdW-DF2 relaxation (204 atoms): 3,995 s on 16 vCPUs (Intel Xeon).", "vdW-DF2 single point (204 atoms): 236 s on 32 vCPUs (Intel Xeon).", "run in the DFT code that needed more memory: 967 s on 16 vCPUs (AMD EPYC)."]}